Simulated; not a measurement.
{"property": "XPS core-level shifts at a defect", "host": "zinc-blende InP", "formula": "InP", "space_group": "F-43m", "defect": "Re on a site of In", "symbol": "Re_In(0)", "charge": 0, "series": ["Core-level shifts of the host's atoms around a guest on a site of In in zinc-blende InP"], "method": "Every value is calculated by DFT, and not measured, in the plane-wave PAW program VASP 6.6.1. The cell has 216 sites, on a lattice from r²SCAN in our DFT code, with one mean-value k-point, a cutoff of 320 eV and the PAW files In, P_GW and Re_pv. The In that gets a hole has In_d instead, whose d shell is in the valence, both with the hole and without, but not in the relaxation or the table of atoms. The start is the lowest state of this charge in an earlier search of many sites, shapes and spins, in r²SCAN and HSE06. Its relaxation is in the meta-GGA r²SCAN, as a closed shell. That state's bonds, charges and core levels are used to choose at most three atoms, within 5.5 Å of the defect. On that structure, r²SCAN, the screened hybrid HSE06 and the GGA PBEsol give each one's binding energy as the difference of two total energies (ΔSCF), without and with a whole core hole. Its electron leaves the cell, the valence electrons relax, and the atoms and the other core electrons are held. The hole has no spin, and there is no spin–orbit coupling. Such an energy holds a constant of the PAW file, so only its shift is given, from a reference in the same supercell. Our own code aligns each cell with the perfect one by its far atoms' core levels, and takes out the potential of a charged defect's images, as Kumagai and Oba's point charges (Phys. Rev. B 89, 195205) in the crystal's calculated static permittivity. Bader charges are from critic2, with the smooth valence density summed in the whole density's basins, so they can differ from all-electron ones. The warm-ups start from neutral atoms' density, which in a charged cell draws a harmless warning from VASP's mixer (BRMIX).", "definitions": "A positive shift is to a higher binding energy. It's that between two peaks of one sample, with one Fermi level, in the limit of few defects. A defect that moves the Fermi level also moves all the peaks together, which isn't counted. A charged defect's own potential is counted, with no screening by free carriers or by a nearby defect of the other sign. The initial-state part is from the Kohn–Sham core level in the ground state, and the screening part is the rest, which is negative where the electrons screen the hole better than at the reference. The final state is the one that an SCF with a closed shell reached, and there are no satellites, widths or intensities. Few atoms lie beside a dilute defect, so a shift doesn't show that its peak could be seen. A small v is a vacancy.", "lab_check": "This method missed its lab check, whose mark was a mean miss of 25%. On 36 shifts of a host's atom with one or two known bonds changed, r²SCAN's mean miss was 0.63 eV, or 56% of the measured shifts' mean size (59% in HSE06 and 52% in PBEsol). Of the 34 that were measured at 0.3 eV or more, it gave 33 the right sign and 1 almost no shift, but it gave the smaller shift of Si–H in silicon the wrong sign. All are lines of O, C, Si, Ge or As, so no metal's line was checked, and none was measured at a lone defect in a bulk crystal. They are of the same bond at a surface, at an interface or in a film, where its strain, screening and charge differ. Our shift was too large in 13 of the 14 where our defect was charged (mostly O–H), and too small in 15 of the 22 where it was neutral. On 6 shifts between two forms of a guest, mostly in heavily doped or implanted samples, r²SCAN's mean miss was 2.55 eV (89%), with every sign right. Most of that miss is from two shifts in SiO₂ between forms of opposite charge, which it made about 2.5 times too large.", "known_error": "In our tests in r²SCAN, a cell about twice as large moved 35 shifts at 16 charged defects by a mean 0.02 eV (1.5% of their mean size) and at most 0.08, and 12 shifts at 6 neutral ones by a mean 0.04 eV (6%) and at most 0.15, at a deep defect in silicon. A cutoff of 600 eV with harder PAW files for the light elements moved 20 shifts by a mean 0.01 eV (0.7%). Like atoms' core levels in the perfect cells differ by up to 0.04 eV, and mostly by under 0.01, so a shift of under 0.1 eV means little. Searching 47 defects again, with three times the random moves, found a state that was over 0.1 eV lower at 5 of their 154 stable charges (3%), all in oxides.", "notes": ["Re's own line isn't given, as this defect is the reference for Re's other forms in this crystal.", "With one k-point, atoms that should be alike beside a deep defect in silicon can differ in their places and shifts, and the most shifted of them is the one given. This host's narrow gap probably gives it the same error.", "In our tests on a few gas molecules, the frozen core of this PAW file for P made P 2p shifts about 8% larger than all-electron ΔSCF's in PySCF."], "lines": [{"line": "P 2p", "atom": "P2", "which": "the P whose bonds the defect changes most, or one of several such, which is on or near a site of its own, 2.3 Å from the nearest part of the defect", "neighbours_in_r²SCAN": "1 Re at 2.30 Å and 3 In at 2.61 Å", "Bader_charge_in_r²SCAN_e": -0.68, "against": "the line of P in the perfect crystal", "shift_eV": {"r²SCAN": 0.21, "HSE06": 0.18, "PBEsol": 0.18}, "agreement_between_methods": "The three methods agree on the sign. They span 0.03 eV, or 16% of their mean size.", "parts_in_r²SCAN_eV": {"initial_state": 0.2, "screening": 0.01}, "alignment_and_images_included_in_r²SCAN_eV": -0.02, "reference_sites_in_r²SCAN": [{"neighbours": "4 In at 2.56 Å", "Bader_charge_e": -0.82}]}, {"line": "In 3d", "atom": "In10", "which": "of the In at and around the defect, the one with the largest initial-state shift, which is on or near a site of its own, 4.1 Å from the nearest part of the defect", "neighbours_in_r²SCAN": "4 P at 2.56 to 2.61 Å", "Bader_charge_in_r²SCAN_e": 0.8, "against": "the line of In in the perfect crystal", "shift_eV": {"r²SCAN": -0.13, "HSE06": -0.11, "PBEsol": -0.14}, "agreement_between_methods": "The three methods agree on the sign. They span 0.03 eV, or 24% of their mean size.", "parts_in_r²SCAN_eV": {"initial_state": -0.03, "screening": -0.1}, "alignment_and_images_included_in_r²SCAN_eV": -0.03, "reference_sites_in_r²SCAN": [{"neighbours": "4 P at 2.56 Å", "Bader_charge_e": 0.82}]}], "structure_in_r²SCAN": {"shape": "One Re lies on a 4-fold site of In, with 4 P at 2.30 Å.", "largest_force_eV_per_Å": 0.02, "triplet_above_the_closed_shell_at_this_structure_and_k_point_eV": 0.73, "nearest_and_most_shifted_atoms": {"columns": "atom, x, y and z (Å from the defect's middle), Bader charge (e), and initial-state shift (eV; In 3d and P 2p) from its own site in the perfect crystal, or for one of the defect's own atoms from its reference. The initial-state shifts of In are rough here, with the d shell frozen, which has moved them by up to 0.6 eV, or more than their size", "rows": ["Re1 0.000 0.000 0.000 +0.42 –", "P2 1.326 -1.328 -1.332 -0.68 +0.20", "P3 -1.331 -1.329 1.327 -0.68 +0.20", "P4 1.330 1.331 1.327 -0.68 +0.20", "P5 -1.330 1.330 -1.331 -0.68 +0.19", "In6 -0.005 2.914 2.909 +0.80 -0.01", "In7 2.910 -2.912 -0.002 +0.80 +0.00", "In8 0.001 -2.913 2.910 +0.80 +0.00", "In9 2.913 -0.002 2.911 +0.80 +0.00", "In10 -2.915 0.004 2.909 +0.80 -0.01", "In11 2.911 2.914 -0.008 +0.80 -0.01", "In12 2.910 0.004 -2.916 +0.80 -0.01", "In13 -2.914 -2.913 -0.007 +0.80 -0.01", "In14 -2.915 2.914 -0.001 +0.80 -0.01", "In15 -0.005 -2.912 -2.917 +0.80 -0.01", "In16 0.001 2.913 -2.916 +0.80 +0.00", "P17 -1.478 4.431 1.471 -0.82 -0.05", "P18 -4.432 1.476 1.472 -0.82 -0.05", "P19 1.473 1.476 -4.434 -0.82 -0.05", "P20 -1.477 -1.475 -4.434 -0.82 -0.05"]}, "primitive_cell_Å": ["2.9534 -2.9534 0.0000", "-2.9534 0.0000 -2.9533", "2.9534 2.9534 0.0000"], "supercell_matrix": [[-3, -6, -3], [-3, 0, 3], [-3, 0, -3]], "nearest_image_Å": 17.7}, "run_times": ["r²SCAN relaxation in VASP, with core levels and a triplet's single point (216 atoms): 1,463 s on 16 vCPUs (AMD EPYC).", "r²SCAN relaxation of the perfect cell in VASP, with core levels (216 atoms): 286 s on 16 vCPUs (Intel Xeon).", "r²SCAN single point in VASP, and its Bader charges in critic2, 2 runs (216 atoms): 446 to 554 s each on 16 vCPUs (AMD EPYC, Intel Xeon).", "r²SCAN single points without a core hole and with each, in VASP, from a semilocal warm-up, 4 runs (216 atoms): 763 to 1,073 s each on 16 vCPUs (AMD EPYC).", "HSE06 single point without a core hole, in VASP, from a semilocal warm-up, 4 runs (216 atoms): 2,038 to 2,700 s each on 16 vCPUs (AMD EPYC).", "HSE06 single point with a core hole, in VASP, from a semilocal warm-up, 4 runs (216 atoms): 1,939 to 2,738 s each on 16 vCPUs (AMD EPYC, Intel Xeon).", "PBEsol single points without a core hole and with each, in VASP, from a semilocal warm-up, 4 runs (216 atoms): 291 to 674 s each on 16 vCPUs (AMD EPYC).", "PBEsol single point without a core hole, in VASP, from a semilocal warm-up (216 atoms): 126 s on 16 vCPUs (Intel Xeon)."]}